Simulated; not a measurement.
{"formula": "Y2OSe2", "space_group": "Ibam", "property": "band gap", "method": {"name": "HSE06, without phonons or spin–orbit coupling, but for the values that name the coupling", "program": "dft", "known_error": "In our tests on 150 semiconductors to which it gave 1 to 4 eV, HSE06 missed the measured gap by 0.3 eV on average, and was up to about 1 eV too narrow in ionic ones."}, "notes": ["In our tests on 16 gaps under 4 eV, HSE06 with the coupling was 0.2 eV narrower than measured on average, and it can be 1 eV narrower in an ionic crystal.", "Coordinates of k are in the reciprocal axes of the conventional cell."], "caution": "The crystal's structure or ground state is in some doubt; see the notes after the results.", "structure": {"cell": {"a": 6.775, "b": 11.009, "c": 5.717}, "sites": [["Y", "8j", 0.205, 0.0991, 0], ["O", "4a", 0, 0, 0.25], ["Se", "8j", 0.1436, 0.3549, 0]], "relaxed_in": "r²SCAN", "starting_structure": "a calculated one from the Alexandria database"}, "values": {"band_gap_eV": 1.27, "gap_type": "indirect", "valence_top_at": "Γ", "conduction_bottom_at": "zone-boundary point k = (0, 1, 0)", "least_direct_gap_eV": 2.0, "least_direct_gap_at": "zone-boundary point k = (0, 1, 0)", "band_gap_with_spin_orbit_eV": 1.22}, "ground_state": {"method": "r²SCAN", "program": "dft", "energy_above_hull_meV_per_atom": 58, "band_gap_eV": 0.86, "magnetic_order": "none"}, "notes_on_the_results": {"notes": ["The gap with spin–orbit coupling is HSE06's, less the 0.05 eV that the coupling takes from the gap in r²SCAN on this structure.", "The remaining notes are on the crystal's structure and ground state.", "Another structure of this formula, one built by analogy with a form of Gd₂OSe₂, in space group Pnma, lies 44 meV per atom below the crystal."]}, "run_times": {"this_property": ["HSE06 single point with band energies (10 atoms, 75 k-points, bands at 1 k-point): 20 s on 16 vCPUs (AMD EPYC).", "r²SCAN+SOC single point with band energies (10 atoms, 72 k-points, with a search for the band edges over many further k-points): 12 s on 16 vCPUs (AMD EPYC).", "Together these used 8.5 vCPU-minutes.", "Of these, the runs added for a study of the band edges with spin–orbit coupling (methods run: r²SCAN+SOC) used 3.2 vCPU-minutes.", "A calculation may also rest on runs that weren't added for it."]}}